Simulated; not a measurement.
{"formula": "CsErMnCl6", "space_group": "P312", "property": "orbital make-up of the electronic states", "method": {"name": "r²SCAN+U+rVV10 (U = 1.7 eV on Mn), with Löwdin's projections of the states", "program": "our DFT code", "known_error": "In our tests on eleven compounds of Cr to Ni, VASP's U, which acts on other orbitals than our DFT code's, gave the d states 1 to 9 points more of the valence edge, in one made the lowest empty state another band's, and moved the d states' centre up by up to 0.4 eV and the anion's p down by up to 0.6 in the five where those were compared, while another choice of orbitals often changes a share by 10 to 60% of itself."}, "notes": ["Our DFT code projects the states on free atoms' orbitals, made orthogonal by Löwdin's method, and our own script averages over energy, so counts and shares are approximate.", "A shell's centre is the mean energy of the middle 80% of its filled states, over all its element's atoms, and its marks are the means around their 10% and 90% points. Its count includes its share of the bonds, so a formally empty shell has one too.", "Energies are from the valence-band top, and states are counted down to −12 eV, or −17 for Cs 5p, Er 5d and Cl 3p. A shell may have gaps between its marks, so its centre is a mean and needn't be a level. Weight in a distant band can pull a mark far out, and the centre too.", "The U lowers the filled states of the shell that it acts on and raises the empty ones, so these figures depend on its size.", "The shares of the highest filled and the lowest empty state are means over any states that are degenerate with them. Those within 0.3 eV can differ, since a flatter band nearby can outweigh that state.", "The rest of the states lies in shells that aren't named, such as most elements' outer s, or in no orbital, as between the atoms. Most metals' empty p shells aren't projected on, so their neighbours' counts and shares take in part of that weight.", "The empty d shell of Cs isn't projected on, so the other atoms' shares take in part of that weight.", "The d shell of Er is wide enough to take in part of the neighbours' states, so its weight in the filled states can be too high.", "These states are calculated without spin–orbit coupling, which would split Cs 5p.", "The remaining notes are on the crystal's structure and ground state.", "Er is calculated as trivalent, with its 4f electrons held in the core, so their moment and levels are left out. Its PAW file is pslibrary's, regenerated with an added f projector that was set by agreement with VASP.", "In our tests on five chlorides and bromides, the gap in r²SCAN with a U was up to 1.5 eV too narrow.", "r²SCAN+U+rVV10 can choose the wrong magnetic order, or give one to a crystal that really has none."], "caution": "The crystal's structure or ground state is in some doubt; see the notes after the results.", "structure": {"cell": {"a": 6.681, "c": 7.68}, "sites": [["Cs", "1a", 0, 0, 0], ["Er", "1d", "1/3", "2/3", 0.5], ["Mn", "1f", "2/3", "1/3", 0.5], ["Cl", "6l", 0.3763, 0.0071, 0.3069]], "relaxed_in": "r²SCAN+U+rVV10 (U = 1.7 eV on Mn)", "starting_structure": "a calculated one from the Alexandria database"}, "values": {"filled_shells": {"Cs 5p": {"electrons_per_atom": 6.0, "centre_eV": -6.53, "lower_mark_eV": -6.6, "upper_mark_eV": -6.2}, "Er 5d": {"electrons_per_atom": 1.7, "centre_eV": null, "lower_mark_eV": null, "upper_mark_eV": -1.6}, "Mn 3d": {"electrons_per_atom": 5.2, "centre_eV": -2.53, "lower_mark_eV": -3.7, "upper_mark_eV": -0.4}, "Cl 3p": {"electrons_per_atom": 5.6, "centre_eV": -2.03, "lower_mark_eV": -3.4, "upper_mark_eV": -1.1}}, "shares_within_0.3_eV_of_the_valence_band_top_percent": {"Cl 3p": 63, "Mn 3d": 35, "Er 5d": 1, "the rest": 2}, "shares_within_0.3_eV_of_the_conduction_band_bottom_percent": {"Mn 3d": 65, "Er 5d": 22, "Cl 3p": 5, "the rest": 9}, "shares_of_the_highest_filled_state_percent": {"Cl 3p": 64, "Mn 3d": 34, "the rest": 2}, "shares_of_the_lowest_empty_state_percent": {"Mn 3d": 56, "Er 5d": 29, "Cl 3p": 5, "the rest": 10}, "other_spins_edge_below_the_valence_band_top_eV": 1.05, "other_spins_edge_above_the_conduction_band_bottom_eV": 0.11, "top_and_bottom_have_opposite_spins": true}, "ground_state": {"method": "r²SCAN+U+rVV10", "program": "our DFT code", "energy_above_hull_meV_per_atom": 37, "magnetic_order_without_4f_moments": "ferromagnetic", "kind_of_order_is_decided_in_this_method": false}, "notes_on_the_results": {"notes": ["Part of Er 5d lies far down, among the s bands, which pull its lower mark down to −14.2 eV, and can pull its centre too, which comes out at −4.38 eV, so neither is given as a value.", "The highest energy at which Cs 5p holds most of the states is −6.49 eV, and the next band begins 2.50 eV above that.", "The remaining notes are on the crystal's structure and ground state.", "The magnetic order is undecided, since the lowest states are too close to rank with confidence.", "The gap depends on the order: in r²SCAN+U+rVV10 and on the same k-points, another state, with opposed spins and no net moment, has a gap that is 0.08 eV wider."]}, "run_times": {"this_property": ["Our DFT code, r²SCAN+U+rVV10 single point with density of states (9 atoms, 100 k-points, 800-point k-mesh for the density of states, spin-polarised): 28 s on 16 vCPUs (AMD EPYC)."]}}